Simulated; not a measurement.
{"formula": "C7H16AgB11N4", "space_group": "P-1", "property": "relaxed structure and formation energy", "method": {"name": "r²SCAN+rVV10", "program": "dft", "known_error": "On molecular and organic crystals with hydrogen in our tests, none with a Hubbard U, it put 14 formation energies 0.1 eV per atom below their measured enthalpies, and made volumes 5% too small, on average. Its competing phases and elements may have used any of our builds. Put on one zero, their energies agreed within 0.13 meV per atom in nine of ten, but about one magnetic run in fifty ended in another state."}, "notes": ["The hull is built from a list of measured and predicted phases of these elements, in the same method. Most of those were relaxed by a learned potential and then loosely by DFT, which in a few left the potential's cell as it was.", "In our tests the cohesive energies of 22 transition metals missed by 0.4 eV per atom on average, and a compound carries its elements' errors in proportion.", "The formation energy leaves out zero-point energy, which matters with so much hydrogen.", "The cohesive energy is relative to free atoms, and not to free molecules.", "An organic compound can lie far above the hull and still keep, since its bonds change only over high barriers.", "The groups are judged by their atoms' distances, and leave out bonds to metals.", "A label such as B1 counts that element's sites, in the structure's order.", "Our list of phases has no other structure of this formula, so none was compared.", "In a crystal of molecules, the gap in r²SCAN+rVV10 was typically 35 to 45% narrower than by G₀W₀ in our tests."], "structure": {"cell": {"a": 9.62, "b": 9.866, "c": 10.141, "alpha": 74.55, "beta": 64.91, "gamma": 62.69}, "sites": [["Ag", "2i", 0.2176, 0.3402, 0.2881], ["B", "2i", 0.007, 0.2018, 0.1704], ["B", "2i", 0.0489, 0.8129, 0.6359], ["B", "2i", 0.0817, 0.6315, 0.7383], ["B", "2i", 0.0939, 0.9216, 0.7151], ["B", "2i", 0.1448, 0.6274, 0.8813], ["B", "2i", 0.1533, 0.808, 0.8662], ["B", "2i", 0.2359, 0.6521, 0.5693], ["B", "2i", 0.2437, 0.8311, 0.5549], ["B", "2i", 0.2947, 0.5382, 0.7198], ["B", "2i", 0.3077, 0.8279, 0.6963], ["B", "2i", 0.3388, 0.6465, 0.7987], ["C", "2i", 0.1858, 0.207, 0.783], ["C", "2i", 0.2037, 0.2467, 0.6296], ["C", "2i", 0.2459, 0.6873, 0.1966], ["C", "2i", 0.3327, 0.7874, 0.1605], ["C", "2i", 0.3467, 0.124, 0.8025], ["C", "2i", 0.3778, 0.6674, 0.6159], ["C", "2i", 0.485, 0.7446, 0.0335], ["N", "2i", 0.1761, 0.608, 0.2301], ["N", "2i", 0.2156, 0.2788, 0.5089], ["N", "2i", 0.3962, 0.2866, 0.0685], ["N", "2i", 0.4732, 0.0586, 0.8194], ["H", "2i", -0.0075, 0.4454, 0.2472], ["H", "2i", 0.0254, 0.0577, 0.7099], ["H", "2i", 0.0512, 0.1292, 0.4232], ["H", "2i", 0.1139, 0.5519, 0.9943], ["H", "2i", 0.1267, 0.8649, 0.9695], ["H", "2i", 0.1119, 0.1367, 0.8325], ["H", "2i", 0.1153, 0.3118, 0.8399], ["H", "2i", 0.1503, 0.154, 0.092], ["H", "2i", 0.2808, 0.593, 0.4625], ["H", "2i", 0.2502, 0.9066, 0.1406], ["H", "2i", 0.2954, 0.893, 0.4388], ["H", "2i", 0.3792, 0.4049, 0.7108], ["H", "2i", 0.3622, 0.784, 0.2549], ["H", "2i", 0.4014, 0.8861, 0.6715], ["H", "2i", 0.4526, 0.5849, 0.8416], ["H", "2i", 0.5071, 0.6233, 0.5446]], "relaxed_in": "r²SCAN+rVV10", "before_relaxation": {"source": "a measured one from the Crystallography Open Database", "space_group": "P-1", "cell": {"a": 9.855, "b": 10.132, "c": 10.383, "alpha": 71.11, "beta": 64.61, "gamma": 62.07}, "sites": [["Ag", "2i", 0.2107, 0.334, 0.281], ["B", "2i", 0.0103, 0.1983, 0.1642], ["B", "2i", 0.0406, 0.8148, 0.647], ["B", "2i", 0.0744, 0.6371, 0.7481], ["B", "2i", 0.0884, 0.9208, 0.719], ["B", "2i", 0.141, 0.6332, 0.8843], ["B", "2i", 0.15, 0.8102, 0.866], ["B", "2i", 0.2239, 0.6556, 0.58], ["B", "2i", 0.2311, 0.8287, 0.566], ["B", "2i", 0.285, 0.5437, 0.7261], ["B", "2i", 0.2991, 0.8273, 0.6975], ["B", "2i", 0.3313, 0.6499, 0.7992], ["C", "2i", 0.1908, 0.208, 0.769], ["C", "2i", 0.203, 0.2472, 0.6186], ["C", "2i", 0.2529, 0.6782, 0.1987], ["C", "2i", 0.3343, 0.7801, 0.1641], ["C", "2i", 0.3521, 0.1301, 0.7825], ["C", "2i", 0.3702, 0.6674, 0.6193], ["C", "2i", 0.4789, 0.7474, 0.0326], ["N", "2i", 0.1886, 0.5998, 0.2302], ["N", "2i", 0.21, 0.2774, 0.5034], ["N", "2i", 0.4097, 0.2755, 0.0698], ["N", "2i", 0.4778, 0.0699, 0.7954], ["H", "2i", 0.0008, 0.4268, 0.2338], ["H", "2i", 0.0244, 0.0466, 0.713], ["H", "2i", 0.0561, 0.1292, 0.4047], ["H", "2i", 0.1108, 0.5643, 0.9935], ["H", "2i", 0.1273, 0.8596, 0.9589], ["H", "2i", 0.1285, 0.1421, 0.8205], ["H", "2i", 0.1316, 0.301, 0.8138], ["H", "2i", 0.139, 0.1543, 0.0902], ["H", "2i", 0.2492, 0.6072, 0.4855], ["H", "2i", 0.258, 0.8861, 0.1487], ["H", "2i", 0.2628, 0.8964, 0.4563], ["H", "2i", 0.3506, 0.4183, 0.7295], ["H", "2i", 0.3681, 0.7677, 0.2458], ["H", "2i", 0.3758, 0.8903, 0.6775], ["H", "2i", 0.4288, 0.5934, 0.8501], ["H", "2i", 0.4995, 0.6235, 0.5464]]}}, "values": {"formation_energy_eV_per_atom": -0.009, "energy_above_hull_meV_per_atom": 442, "cohesive_energy_eV_per_atom": 4.7, "band_gap_eV": 4.64, "gap_is_direct": false, "least_direct_gap_eV": 4.69, "density_g_per_cm3": 1.65, "volume_Å3_per_atom": 9.89, "magnetic_order": "none", "covalent_groups_of_non_metals_per_formula_unit": {"CH12B11": 1, "C3H2N2": 2}, "dimensions_of_bonding": 0, "is_polar": false, "nearest_neighbours_Å": {"C–H": 1.08, "C–N": 1.15, "B–H": 1.19, "Ag–H": 2.1}, "neighbours": {"Ag": "1 H at 2.10 Å and 3 N (1 at 2.15, 1 at 2.18 and 1 at 2.43 Å) [AgHN₃, with angles of 76 to 138°]", "B1, B2, B3, B4, B5 and B6": "1 H at 1.19 to 1.21 Å and 5 B at 1.76 to 1.79 Å", "B7, B8, B9, B10 and B11": "1 H at 1.19 Å, 1 C at 1.69 to 1.70 Å and 4 B at 1.76 to 1.78 Å", "C1 and C4": "2 H at 1.10 Å (106 to 107° apart) and 2 C at 1.45 Å (C–C–C 112°)", "C2, C3, C5 and C7": "1 N at 1.15 Å and 1 C at 1.45 Å (N–C–C 178 to 179°)", "C6": "1 H at 1.08 Å and 5 B (1 at 1.69 and 4 at 1.70 Å)", "N1 and N3": "1 C at 1.15 Å and 1 Ag at 2.18 to 2.43 Å (C–N–Ag 142 to 164°)", "N2": "1 C at 1.15 Å and 1 Ag at 2.15 Å (C–N–Ag 175°)", "N4": "1 C at 1.15 Å", "H1": "1 B at 1.21 Å and 1 Ag at 2.10 Å", "H2, H3, H4, H5, H8, H9, H11, H12, H14 and H15": "1 B at 1.19 to 1.20 Å", "H6, H7, H10, H13 and H16": "1 C at 1.08 to 1.10 Å"}, "lowest_mixture_of_other_formulas": [{"formula": "CH4", "space_group": "I-43m", "share_of_atoms": 0.513, "formation_energy_eV_per_atom": -0.258, "structure_is_from": "the Materials Project"}, {"formula": "B4C", "space_group": "Cm", "share_of_atoms": 0.224, "formation_energy_eV_per_atom": -0.13, "structure_is_from": "the Materials Project"}, {"formula": "BN", "space_group": "P6_3/mmc", "share_of_atoms": 0.205, "formation_energy_eV_per_atom": -1.409, "structure_is_from": "the Materials Project"}, {"formula": "C", "share_of_atoms": 0.032}, {"formula": "Ag", "share_of_atoms": 0.026}], "energy_above_that_mixture_meV_per_atom": 442}, "measured": ["Measured at 150 K: a = 9.855 Å, b = 10.132 Å, c = 10.383 Å, α = 71.11°, β = 64.61° and γ = 62.07° (Inorganic Chemistry, 2004; COD 4311117). The relaxed volume is 5.7% smaller. In the measured cell, the relaxed fractional coordinates put every atom but H within 0.24 Å of its measured place, and every H within 0.31 Å. A measured place of H is often rough, above all where it was found with X-rays, which hardly see H and put it too near the atom that it is bonded to. One C atom's nearest N in the measured crystal lies at 1.11 Å, and in the relaxed one those two lie 1.15 Å apart. Either the calculation or the measurement may be at fault, since published coordinates are often much less sure than the cell."], "notes_on_the_results": {"notes": ["DFT reaches this structure both by itself and after a learned potential has taken the relaxation's first steps. No distortion of lower symmetry was looked for, except any that an order of spins or orbitals brings, so the crystal may be unstable against one.", "Its volume ends 6% smaller than in the measured structure from which it began. The calculation leaves out thermal and zero-point expansion.", "The strongest bonds, judged by their lengths, form separate Ag₂B₂₂C₁₄N₈H₃₂ groups, and the shortest contact between those is H–H at 2.11 Å. Between atoms other than H it is C–N at 2.99 Å.", "The formation energy is relative to fcc Ag, α-rhombohedral B, graphite, N₂ molecules and H₂ molecules.", "No moments survive from a start with parallel spins.", "The band gap is indirect, from the zone-boundary point k = (0.5, 0, 0.5) to the zone-boundary point k = (0, 0, 0.5). The least direct gap lies at a point near k = (0.2, 0.2, 0.58). Here k is in the reciprocal axes of the conventional cell."]}, "run_times": {"relaxation_and_ground_state": ["The learned potential PET-MAD, first guess at the structure, which DFT may not use (78 atoms): 42 s on 4 vCPUs (Intel Xeon).", "r²SCAN+rVV10 single point, 2 runs (78 atoms, 3×3×3 k-mesh, spin-polarised): 18 to 60 s each on 16 vCPUs.", "r²SCAN+rVV10 relaxation, 3 runs (78 atoms): from 25 s (8 k-points, 9 steps) to 56 s (3×3×3 k-mesh, 10 steps) on 16 vCPUs, summing to 2.3 min.", "r²SCAN+rVV10 single point with band energies, 2 runs (78 atoms, 3×3×3 k-mesh): 27 s (bands at 68 k-points) and 29 s (bands at 45 k-points) on 16 vCPUs (AMD EPYC).", "Together these used 75 vCPU-minutes."]}}